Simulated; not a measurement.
{"formula": "C12H8Cu2N4S3", "space_group": "P2/c", "property": "band gap under pressure", "method": {"name": "r²SCAN+rVV10, from cells of slightly less and more volume with the shape and atoms relaxed, at 0 K", "program": "dft", "known_error": "In our tests of r²SCAN on nine mostly stiff crystals without moments, the gap's dE/d ln V was on average 1.0 eV from the measured one and its dE/dP 7 meV per GPa, though a soft crystal's error per GPa can be many times that."}, "notes": ["Its molecules, chains or layers are only weakly bound to one another, so the modulus, and any slope per GPa, is rough.", "The remaining notes are on the crystal's structure and ground state.", "r²SCAN+rVV10 puts Cu's and Ag's filled d levels too high, so such a compound's gap is typically 0.6 to 1.1 eV too narrow, and can close."], "caution": "Some of these results are doubtful; see the notes after them.", "structure": {"cell": {"a": 8.961, "b": 5.658, "c": 14.464, "beta": 105.74}, "sites": [["Cu", "4g", 0.3716, 0.106, 0.0117], ["C", "4g", 0.0432, 0.1271, 0.653], ["C", "4g", 0.1043, 0.3404, 0.6955], ["C", "4g", 0.1296, 0.0052, 0.1061], ["C", "4g", 0.25, 0.4105, 0.6882], ["C", "4g", 0.3272, 0.2672, 0.6389], ["C", "4g", 0.3382, 0.4064, 0.4236], ["N", "4g", 0.2693, 0.0622, 0.5976], ["N", "4g", 0.3209, 0.4066, 0.954], ["H", "4g", 0.0702, 0.0649, 0.845], ["H", "4g", 0.0852, 0.1712, 0.072], ["H", "4g", 0.3029, 0.426, 0.2201], ["H", "4g", 0.4402, 0.3176, 0.6314], ["S", "2e", 0, 0.4669, 0.25], ["S", "4g", 0.3678, 0.1445, 0.3826]], "relaxed_in": "r²SCAN+rVV10", "starting_structure": "a measured one from the Crystallography Open Database"}, "values": {"gap_slope_with_pressure_meV_per_GPa": 23.2, "gap_slope_with_log_volume_eV": -0.35, "least_direct_gap_slope_with_log_volume_eV": -0.35, "hydrostatic_bulk_modulus_GPa": 15.0}, "ground_state": {"method": "r²SCAN+rVV10", "program": "dft", "energy_above_hull_meV_per_atom": 256, "band_gap_eV": 1.42, "magnetic_order": "none"}, "notes_on_the_results": {"notes": ["With 2% less and more volume (steps of 0.02 in ln V), and the shape and atoms relaxed, the pressure changes by +0.32 and −0.28 GPa, which is a bulk modulus of 15.0 GPa. Each 1% of volume changes a by 0.28%, b by 0.21% and c by 0.42%, and the angles too.", "The r²SCAN+rVV10 gap changes by +7 meV when squeezed and by −7 meV when stretched, so dE/d ln V is −0.35 eV and dE/dP is 23.2 meV per GPa.", "The gap stays direct, so the least direct gap has nearly the same slope.", "A slope of under 1 eV in the volume is within the method's error, so even its sign is unsure.", "The remaining notes are on the crystal's structure and ground state.", "Its volume ends 7% smaller than in the measured structure from which it began. The calculation leaves out thermal and zero-point expansion."]}, "run_times": {"this_property": ["r²SCAN+rVV10 relaxation in a fixed cell, 9 runs (58 atoms, 60 k-points): from 41 s (3 steps) to 3.1 min (8 steps) on 16 vCPUs, summing to 14 min.", "r²SCAN+rVV10 single point with band energies, 3 runs (58 atoms, bands at 34 k-points): from 25 s to 41 s (both of those: 12 k-points) on 16 vCPUs (Intel Xeon), summing to 95 s.", "Together these used 4.2 vCPU-hours."]}}